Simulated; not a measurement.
{"formula": "NdCrOS2", "space_group": "C2/m", "property": "band gap and magnetic moments under pressure", "method": {"name": "r²SCAN, from cells of slightly less and more volume with the shape and atoms relaxed, at 0 K", "program": "our DFT code", "known_error": "In our tests of r²SCAN on nine mostly stiff crystals without moments, the gap's dE/d ln V was on average 1.0 eV from the measured one and its dE/dP 7 meV per GPa, though a soft crystal's error per GPa can be many times that, and those tests say nothing of a magnet's slopes; none of those tests used our PAW files with 4f in the core."}, "notes": ["With 4f held in the core, the band edges are those of the other electrons, and the real crystal may have a 4f level between them.", "The remaining notes are on the crystal's structure and ground state.", "Nd is calculated as trivalent, with its 4f electrons held in the core, so their moment and levels are left out. Its PAW file is pslibrary's, regenerated with an added f projector that was set by agreement with VASP.", "r²SCAN can choose the wrong magnetic order, or give one to a crystal that really has none."], "caution": "Some of these results are doubtful; see the notes after them.", "structure": {"cell": {"a": 11.519, "b": 3.694, "c": 7.926, "beta": 89.95}, "sites": [["Nd", "4i", 0.2345, 0, 0.707], ["Cr", "2a", 0, 0, 0], ["Cr", "2d", 0, 0.5, 0.5], ["O", "4i", 0.335, 0, 0.4401], ["S", "4i", 0.0438, 0, 0.3018], ["S", "4i", 0.3645, 0, 0.0296]], "relaxed_in": "r²SCAN", "starting_structure": "a measured one from the Crystallography Open Database"}, "values": {"gap_slope_with_pressure_meV_per_GPa": 24.6, "gap_slope_with_log_volume_eV": -2.84, "least_direct_gap_slope_with_log_volume_eV": null, "log_moment_slope_with_log_volume": 0.32, "hydrostatic_bulk_modulus_GPa": 115}, "ground_state": {"method": "r²SCAN", "program": "our DFT code", "energy_above_hull_meV_per_atom": 0, "band_gap_eV": 0.66, "magnetic_order_without_4f_moments": "ferromagnetic", "kind_of_order_is_decided_in_this_method": false}, "notes_on_the_results": {"notes": ["With 2% less and more volume (steps of 0.02 in ln V), and the shape and atoms relaxed, in the same magnetic order, the pressure changes by +2.41 and −2.20 GPa, which is a bulk modulus of 115 GPa. Each 1% of volume changes a by 0.38%, b by 0.32% and c by 0.29%, and the angles too.", "The r²SCAN gap changes by +55 meV when squeezed and by −58 meV when stretched, so dE/d ln V is −2.84 eV and dE/dP is 24.6 meV per GPa.", "The least direct gap changes by −26 meV when squeezed and by −86 meV when stretched. Those make no single slope. The squeezed side alone gives a dE/d ln V of 1.30 eV and the stretched side −4.30, and neither counts as a result.", "The integral of the spin density's size, which is 0.68 μB per atom, changes by −0.63% when squeezed and by +0.66% when stretched, so d ln m/d ln V is 0.32. The net moment doesn't change.", "The remaining notes are on the crystal's structure and ground state.", "The magnetic order is undecided, since the lowest states are too close to rank with confidence.", "The gap depends on the order: in r²SCAN and on the same k-points, another state, with opposed spins and no net moment, has a gap that is 0.07 eV wider.", "Without a U, the gap in r²SCAN of a compound with moments on an open d shell can be several times too narrow."]}, "run_times": {"this_property": ["Our DFT code, r²SCAN relaxation in a fixed cell, 7 runs (10 atoms, 240 k-points, spin-polarised): from 17 s (1 step) to 33 s (4 steps) on 16 vCPUs (AMD EPYC), summing to 3.0 min.", "Our DFT code, r²SCAN single point with band energies, 3 runs (10 atoms, 240 k-points, bands at 59 k-points, spin-polarised): 14 to 19 s each on 16 vCPUs (AMD EPYC), summing to 48 s.", "Together these used 61 vCPU-minutes."]}}